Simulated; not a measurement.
{"formula": "Cu2CdGeTeS3", "space_group": "Cm", "property": "point defect", "of": {"defect": "S vacancy", "site": ["S", "2a", 0.8784, 0, 0.7346]}, "method": {"name": "DD-RSH-CAM supercell at one k-point, with the atoms held where r²SCAN left them after a search in PBEsol, and corrected for its size", "program": "VASP 6.6.1, with our DFT code for the band gap and the permittivities, and pydefect 0.10.1 for the correction", "known_error": "Seven anion vacancies' levels were 0.2 eV from measured ones on average."}, "notes": ["Those differ slightly, which adds to the error of any difference between the runs, and can by itself fail a check.", "The remaining notes are on the crystal's structure and ground state.", "r²SCAN puts Cu's and Ag's filled d levels too high, so such a compound's gap is typically 0.6 to 1.1 eV too narrow, and can close."], "caution": "Some of these results are doubtful; see the notes after them.", "values": {"host_band_gap_eV": 1.52, "stable_charges": [0], "further_charges_may_be_stable": true, "transition_levels": []}, "structure": {"cell": {"a": 8.033, "b": 7.992, "c": 6.672, "beta": 125.58}, "sites": [["Cu", "4b", 0, 0.2234, 0], ["Cd", "2a", 0.4881, 0, 0.4547], ["Ge", "2a", 0.9656, 0, 0.4669], ["Te", "2a", 0.3575, 0, 0.7596], ["S", "2a", 0.8784, 0, 0.7346], ["S", "4b", 0.3474, 0.2754, 0.2073]], "relaxed_in": "r²SCAN", "starting_structure": "a calculated one from the Open Quantum Materials Database"}, "ground_state": {"method": "r²SCAN", "program": "our DFT code", "energy_above_hull_meV_per_atom": 41, "magnetic_order": "none"}, "notes_on_the_results": {"notes": ["Charges from +2 to 0 were calculated, in a supercell of 48 atoms whose images lie 10.4 Å apart. There, at one mean-value k-point, away from Γ, VASP relaxed seven defect structures with PBEsol, and then, with r²SCAN, the best at each charge that the defect held. A relaxation stops, often at its first step in the second functional, once it is predicted to gain under 4 meV more in the first or 8 meV in the second, and that gain is counted. One that runs out of steps may have up to 50 meV left. The size correction (after Kumagai and Oba) uses a static permittivity of 11.2 to 11.7 by axis, from our DFT code's perturbation theory with r²SCAN. That functional gives this crystal a direct gap of only 0.50 eV, so the permittivity is a rough one, from a coarse k-mesh that avoids the points of high symmetry. Of two sites it is on the one that is lowest at a charge of +2, by 0.09 eV in PBEsol. Its other charges were started only there, and on another site its levels may differ.", "VASP then ran DD-RSH-CAM on one of the defect's structures and on the perfect cell, with the atoms held. Those are the states that were stable in r²SCAN or might become so, and the hybrid hasn't tested any other charge. The valence-band top is the perfect cell's highest level, moved by r²SCAN's step from its k-point to the true top, and the gap of 1.5 eV is DD-RSH-CAM's by our DFT code. These values leave out spin–orbit coupling, which hardly changes the ground state's gap. DD-RSH-CAM's share of exact exchange falls from 100% at short range to 10% at long range, which is the inverse of the crystal's electronic permittivity, and is half way between at 0.4 Å. In our tests DD-RSH-CAM gives Cu₂O its measured gap, but makes those of CuCl, CuBr and CuI 0.5 to 0.8 eV too wide.", "The defect is neutral at every Fermi level, with no level found in the gap. No positive state was found to be stable in the gap. No negative state was found to be stable in the gap.", "Counting from the valence-band top, the study from r²SCAN's energies, in HSE06's gap of 1.2 eV, has no level in the gap.", "At a charge of 0, its nearest Ge (at first 2.27 Å away) moves about 0.25 Å inwards, its 2 nearest Cu (at first 2.29 Å away) move about 0.65 Å outwards, and its nearest Cd (at first 2.55 Å away) moves about 0.45 Å inwards.", "No run was made at a negative charge, since the search stops where PBEsol shows no level of the defect's own for more electrons, so such a state isn't ruled out."]}, "run_times": {"this_property": ["Our DFT code, r²SCAN DFPT permittivity and Born charges with their ground state (8 atoms, 245 k-points, further k-points of its own for the field's response): 1.9 min on 16 vCPUs (AMD EPYC).", "Our DFT code, RPA@r²SCAN dielectric matrix at one q-point with its ground state (8 atoms, 4 k-points, 727 empty bands, 150 eV screening cutoff): 11 s on 16 vCPUs (AMD EPYC).", "Our DFT code, DD-RSH-CAM single point (8 atoms, 80 k-points): 47 s on 16 vCPUs (AMD EPYC).", "Our DFT code, DD-RSH-CAM's screened stand-in single point with band energies (8 atoms, 80 k-points, bands at 1 k-point): 50 s on 16 vCPUs (AMD EPYC).", "Our DFT code, r²SCAN single point (8 atoms, 60 k-points): 6 s on 4 vCPUs (AMD EPYC).", "Our DFT code, HSE06 single point with band energies (8 atoms, 80 k-points, bands at 1 k-point): 44 s on 16 vCPUs (AMD EPYC).", "Our DFT code, r²SCAN single point with band energies (8 atoms, 5×5×5 k-mesh, bands at 4 k-points): 11 s on 4 vCPUs (AMD EPYC).", "Our DFT code, r²SCAN DFPT permittivity and Born charges with their ground state (8 atoms, 48 k-points): 69 s on 16 vCPUs (AMD EPYC).", "Our DFT code, r²SCAN DFPT Γ-point phonons with their ground state (8 atoms, 48 k-points): 9.9 min on 16 vCPUs (AMD EPYC).", "pydefect, finite-size charge corrections, 4 runs: 2 s each on 4 vCPUs, summing to 8 s.", "Its runs, timed or not, include those on the perfect crystal, and the semilocal search for the defect's structures."]}}